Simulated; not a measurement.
{"fragment": "SiH2SiH2", "formula": "Si2H4", "face": "NbSi₂(10-12)", "about": "Part of a network of reactions for the thermal atomic layer deposition of NbSi2 on itself. The slab was cut from the crystal at rev-vdW-DF2's lattice (a = 4.810, c = 6.607 Å), and is 7.6 Å thick, with its lowest 52% of atoms held and Si outermost. In rev-vdW-DF2 it had the lowest surface energy, by only 1 to 3%, of 24 endings of 6 low-index faces that aren't polar, each in its smallest cell, at chemical potentials midway between those of the film's equilibria with its two neighbouring solids. In rev-vdW-DF2's tests of this slab with Cl, CO and an adatom, a finer k-mesh than the energies' moved an energy of adsorption by up to 0.006 eV (0.5%), a wider cell (where the site was the same) by 0.01 eV (1.0%), and more held layers by 0.03 eV (2.5%), where the percentages are of those energies' mean size.", "method": "Plane-wave PAW DFT. rev-vdW-DF2 made the structures and vibrations, from starts that learned potentials proposed, and r²SCAN+rVV10, optB88-vdW and RPBE are single points on those structures. optB88-vdW is close kin to rev-vdW-DF2, so their agreement shows little, and RPBE has no dispersion, so it binds large fragments too weakly. A star marks what is adsorbed. Each fragment is alone in its cell on a clean face, where a film that grows is crowded and rough. Energies are electronic, with no zero-point energy unless they say so. The slab is Nb27Si60, with its lowest 45 atoms held, in a cell of 1.53 nm² by 25 Å, with a dipole correction. Its k-mesh is 2×2 shifted for structures and 3×3 shifted for energies, which are extrapolated from a Gaussian smearing of 0.2 eV. Each energy had a search for lower electronic states. rev-vdW-DF2's also tested for a magnet, and the other methods have spin only where it found one. Free molecules and solids were relaxed in rev-vdW-DF2 too, in cells and meshes of their own, and each method has one cutoff for them and the slab. Atoms count as bonded within 1.22 times the sum of their covalent radii plus 0.1 Å, and hollows of different stacking aren't told apart. Wavenumbers are with the slab held still, so by the reduced mass the stretch of a bond to one of its atoms is too low, by up to about half where that atom is much the lighter.", "search": "The learned potential PET-MAD relaxed 40 starts, which were made by docking it at random sites. It then tried 16 changes to the lowest. Another learned potential relaxed 96 more starts. DFT relaxed 5 of the proposed structures.", "known_errors": ["Against 9 binding energies of H, O and small molecules on Ru, Rh and Ir, derived from measurements, the mean absolute error was 0.33 eV (29% of the mean size) in rev-vdW-DF2, 0.49 (43%) in r²SCAN+rVV10, 0.33 (29%) in optB88-vdW and 0.29 (25%) in RPBE. In rev-vdW-DF2, all of them were too strong. RPBE's error is mostly that of NH₃ and two alkanes, which it binds too weakly or not at all. In rev-vdW-DF2, 7 differences between them of over 0.2 eV (0.61 on average) were 25% off, and 100% had the right sign. So rev-vdW-DF2 missed our pass mark (0.2 eV and 25%, with differences under 50% off and 85% right in sign). Trends between faces are barely tested. No measured case had a halogen, a precursor or a large ligand, or was on Mo or a compound.", "A random 75 early fragments were searched again, about three times as hard and from another seed. In rev-vdW-DF2 that found a state over 0.1 eV lower (3% of a mean formation energy) in 6 of them, by at most 0.8 eV. The larger ones among them had had about 50 to 65 starts on PET-MAD, where later ones have 112."], "first_starts_that_became_something_else_on_PET-MAD": {"2 SiH2*": 6, "SiH2SiH* + H*": 2}, "in_rev-vdW-DF2": {"bonded": "Si to 1 Nb and 1 Si; Si to 2 Nb and 2 Si; H to 1 Nb", "bonds_to_the_slab_Å": {"Si1–Si(s)": [2.36], "Si1–Nb(s)": [2.69], "Si4–Si(s)": [2.6, 2.68], "Si4–Nb(s)": [2.61, 2.62], "H6–Nb(s)": [1.94]}, "own_bonds_Å": {"Si1–H2": 1.5, "Si1–H3": 1.5, "Si1–Si4": 2.77, "Si4–H5": 1.5, "Si4–H6": 1.71}, "bader_charge_e": -0.36, "bader_charges_e": {"Si1": 1.16, "H2": -0.63, "H3": -0.63, "Si4": 0.89, "H5": -0.61, "H6": -0.54}, "work_function_eV": {"clean": 4.98, "with_it": 4.81}, "d_band_centre_of_the_bonded_atoms_when_clean_eV": 0.62, "largest_move_of_a_slab_atom_Å": 0.14, "wavenumbers_cm-1": "114 146 215 226 271 302 433 457 494 522 563 625 882 1087 1327 2096 2105 2114", "poses_and_their_eV_above_it_on_the_structures_mesh": [["Si to 1 Nb and 1 Si; Si to 2 Nb and 2 Si; H to 1 Nb", 0.0], ["Si to 2 Nb and 2 Si; H to 1 Nb (×2); Si to 1 Nb and 2 Si", 0.17], ["Si to 1 Nb and 1 Si; Si to 2 Nb", 0.18], ["Si to 1 Nb and 1 Si (×2); H to 1 Nb (×2)", 0.38], ["Si to 1 Nb and 1 Si; Si to 2 Nb and 1 Si; H to 1 Nb", 0.43]], "structure_Å": "Si1 0.00 0.00 1.35; H2 -1.25 0.40 2.07; H3 1.10 -0.15 2.36; Si4 -0.42 -2.71 0.98; H5 -0.79 -2.73 2.43; H6 1.14 -3.37 1.23; Nb(s) -0.14 -1.12 -1.09; Si(s) 0.72 1.49 -0.32; Nb(s) 1.24 -3.92 -0.64; Si(s) -2.55 -2.17 -0.41; Si(s) -1.12 -5.09 -0.04"}, "run_times": ["a search for a fragment's poses with the learned potential PET-MAD (93 atoms): 200 s on 16 vCPUs (AMD EPYC).", "relaxations with a learned potential, and not DFT (93 atoms): 14 s on one shared H100.", "rev-vdW-DF2 relaxation of a slab, 6 runs (87 to 93 atoms): 33 to 120 s each on 16 vCPUs (AMD EPYC).", "rev-vdW-DF2 single point on a slab, with a search for lower electronic states, 3 runs (87 to 93 atoms): 16 to 335 s each on 16 vCPUs (AMD EPYC).", "r²SCAN+rVV10 single point on a slab, with a search for lower electronic states, 2 runs (87 to 93 atoms): 89 to 179 s each on 16 vCPUs (AMD EPYC).", "optB88-vdW single point on a slab, with a search for lower electronic states, 2 runs (87 to 93 atoms): 48 to 94 s each on 16 vCPUs (AMD EPYC).", "RPBE single point on a slab, with a search for lower electronic states, 2 runs (87 to 93 atoms): 24 to 54 s each on 16 vCPUs (AMD EPYC).", "rev-vdW-DF2 force constants of an adsorbate by finite differences in the DFT code (93 atoms): 563 s on 16 vCPUs (AMD EPYC)."]}